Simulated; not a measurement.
{"series": "Capture at the levels of Re_Zn in wurtzite ZnO", "what_changes": "the charge", "about": "These values are gathered from the members' own records, and the series may have further members that aren't given here. A pair of members is compared in the methods that have both. The methods disagree on it if two put it in opposite orders, each by more than any stated margin, and it's otherwise too close to tell if one is within that margin. Signs are counted likewise. A percentage is null where the mean size is within the margin. Agreement between methods doesn't show that they're right.", "quantities": [{"quantity": "the level above the valence band, in eV", "methods_and_checks": ["DFT, in supercells of 120 to 224 sites, with the screened hybrid HSE06, r²SCAN with 1/ε∞ of exact exchange (DD-r²SCAN), the middle-range hybrid HISS and plain r²SCAN. Each has its own band edges and its own curves, along the line between the two charges' minima. A small v is a vacancy. HSE06's levels passed their lab check, missing 55 measured ones, mostly in Si, Ge and GaN, by 0.13 eV on average (10% of the gap), while HISS's and r²SCAN's failed it. HSE06's differences within a host missed by 0.14 eV, nearly their own mean size, its only three in oxides were about 0.4 eV too shallow, and no gate oxide or silicon nitride was checked."], "members": [{"member": "(+4/+3)", "note": "Its own record has further notes. It's outside the gap in r²SCAN.", "HSE06": 0.09, "DD-r²SCAN": 0.34, "HISS": 0.3, "r²SCAN": -0.58}, {"member": "(+3/+2)", "HSE06": 2.04, "DD-r²SCAN": 2.36, "HISS": 2.41, "r²SCAN": 1.21}], "agreement": {"margin": 0.03, "all methods": {"on_each_member's_sign": {"agree": 1, "disagree": 1}, "on_each_pair's_order": {"agree": 1, "disagree": 0}}, "DD-r²SCAN against HSE06": {"on_each_member's_sign": {"disagree": 0}, "on_each_pair's_order": {"agree": 1, "disagree": 0}, "mean_difference": 0.285, "mean_absolute_difference_as_percent_of_the_mean_size": 26.8, "mean_absolute_difference_in_changes_between_members_as_percent_of_their_mean_size": 3.6}, "HISS against HSE06": {"on_each_member's_sign": {"disagree": 0}, "on_each_pair's_order": {"agree": 1, "disagree": 0}, "mean_difference": 0.29, "mean_absolute_difference_as_percent_of_the_mean_size": 27.2, "mean_absolute_difference_in_changes_between_members_as_percent_of_their_mean_size": 8.2}, "r²SCAN against HSE06": {"on_each_member's_sign": {"agree": 1, "disagree": 1}, "on_each_pair's_order": {"agree": 1, "disagree": 0}, "mean_difference": -0.75, "mean_absolute_difference_as_percent_of_the_mean_size": 70.4, "mean_absolute_difference_in_changes_between_members_as_percent_of_their_mean_size": 8.2}}}, {"quantity": "the mean of the two charges' relaxation energies, in eV", "methods_and_checks": ["DFT, in supercells of 120 to 224 sites, with the screened hybrid HSE06, r²SCAN with 1/ε∞ of exact exchange (DD-r²SCAN), the middle-range hybrid HISS and plain r²SCAN. Each has its own band edges and its own curves, along the line between the two charges' minima. A small v is a vacancy. These missed their lab check: 20 in HSE06, mostly in GaN, were too large by 0.17 eV on average (53% of their mean), as an offset and not a factor, though changes within a host were good to 28%."], "members": [{"member": "(+4/+3)", "note": "Its own record has further notes. r²SCAN's rests on an extended curve.", "HSE06": 0.99, "DD-r²SCAN": 1.03, "HISS": 1.11, "r²SCAN": 0.8}, {"member": "(+3/+2)", "note": "HSE06's, DD-r²SCAN's, HISS's and r²SCAN's rest on an extended curve.", "HSE06": 1.29, "DD-r²SCAN": 1.46, "HISS": 1.47}]}, {"quantity": "the classical barrier to capturing an electron, in eV, where the level is in the gap and the curves give one under 2.5", "methods_and_checks": ["DFT, in supercells of 120 to 224 sites, with the screened hybrid HSE06, r²SCAN with 1/ε∞ of exact exchange (DD-r²SCAN), the middle-range hybrid HISS and plain r²SCAN. Each has its own band edges and its own curves, along the line between the two charges' minima. A small v is a vacancy. These missed their lab check: half of 16 in HSE06 were 0.12 to 2.3 eV where the measured activation energy is under 0.09, so a high one doesn't show that the real capture is slow."], "members": [{"member": "(+4/+3)", "note": "Its own record has further notes. HSE06's, DD-r²SCAN's and HISS's rest on an extended curve."}, {"member": "(+3/+2)", "note": "HSE06's, DD-r²SCAN's, HISS's and r²SCAN's rest on an extended curve.", "DD-r²SCAN": 0.04, "HISS": 0.03}]}, {"quantity": "the classical barrier to capturing a hole, in eV, where the level is in the gap and the curves give one under 2.5", "methods_and_checks": ["DFT, in supercells of 120 to 224 sites, with the screened hybrid HSE06, r²SCAN with 1/ε∞ of exact exchange (DD-r²SCAN), the middle-range hybrid HISS and plain r²SCAN. Each has its own band edges and its own curves, along the line between the two charges' minima. A small v is a vacancy. These missed their lab check: half of 16 in HSE06 were 0.12 to 2.3 eV where the measured activation energy is under 0.09, so a high one doesn't show that the real capture is slow."], "members": [{"member": "(+4/+3)", "note": "Its own record has further notes."}, {"member": "(+3/+2)", "r²SCAN": 0.0}]}]}